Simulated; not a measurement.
{"series": "Metals at charge 0 in amorphous LaAlO₃", "what_changes": "the metal", "about": "These values are gathered from the members' own records, and the series may have further members that aren't given here. A pair of members is compared in the methods that have both. The methods disagree on it if two put it in opposite orders, each by more than any stated margin, and it's otherwise too close to tell if one is within that margin. Signs are counted likewise. A percentage is null where the mean size is within the margin. Agreement between methods doesn't show that they're right.", "quantities": [{"quantity": "the barrier to moving 10 Å from the lowest site, in eV", "methods_and_checks": ["Plane-wave PAW DFT, at Γ, as means over one to four periodic amorphous cells. The cells were quenched by a learned potential, or built by bond switching with an assumed chemistry and annealed by one, and then relaxed by DFT. r²SCAN found the structures. The other methods are single points at its lowest sites and its one or two highest tops, and may themselves prefer others. DD-PBE0 is PBE0 with 1/ε∞ of exact exchange. The guest is one added atom, and a charge is the whole cell's. The barriers missed their check, as singly charged ions' barriers in SiO₂ and As₂Se₃ were about a quarter too low, and most other films and charges are unchecked. Cells scatter by about 20%, and barriers over 2.8 eV are usually too high, as lower chains are missed."], "members": [{"member": "Mn", "note": "Some have doubts on their state or path.", "r²SCAN": 2.23, "r²SCAN+rVV10": 2.22, "PBEsol": 2.01, "HSE06": 2.54}, {"member": "Co", "r²SCAN": 1.48, "PBEsol": 1.34, "HSE06": 1.6, "DD-PBE0": 1.68}, {"member": "Ni", "r²SCAN": 1.81, "r²SCAN+rVV10": 1.83, "PBEsol": 1.71, "HSE06": 2.01, "DD-PBE0": 2.07}, {"member": "Cu", "note": "Some have doubts on their state or path.", "r²SCAN": 1.48, "r²SCAN+rVV10": 1.49, "PBEsol": 1.26, "HSE06": 1.44, "DD-PBE0": 1.46}, {"member": "Ru", "r²SCAN": 2.4, "r²SCAN+rVV10": 2.42, "PBEsol": 2.26, "HSE06": 2.32, "DD-PBE0": 2.32}, {"member": "Rh", "r²SCAN": 1.72, "r²SCAN+rVV10": 1.74, "PBEsol": 1.56, "HSE06": 1.71, "DD-PBE0": 1.73}, {"member": "Pd", "r²SCAN": 1.73, "r²SCAN+rVV10": 1.74, "HSE06": 1.66, "DD-PBE0": 1.65}, {"member": "Ag", "HSE06": 2.32, "DD-PBE0": 2.36}, {"member": "Ta", "r²SCAN": 3.26, "r²SCAN+rVV10": 3.32, "PBEsol": 2.97, "HSE06": 3.17, "DD-PBE0": 3.24}, {"member": "W", "r²SCAN": 2.79, "r²SCAN+rVV10": 2.81, "PBEsol": 2.61, "HSE06": 2.94, "DD-PBE0": 3.02}, {"member": "Ir", "r²SCAN": 1.87, "PBEsol": 1.74, "HSE06": 1.85, "DD-PBE0": 1.87}, {"member": "Pt", "r²SCAN": 2.63, "PBEsol": 2.38, "HSE06": 2.58, "DD-PBE0": 2.6}]}]}